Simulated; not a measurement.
{"formula": "K2Ag2PuSe4", "space_group": "C2/m", "property": "altermagnetism and spin splitting", "method": {"name": "r²SCAN+rVV10", "program": "dft", "known_error": "Its classing of a given order agreed with a second analysis for all 137 antiferromagnets in our tests, so it is as sure as the calculated order and structure."}, "notes": ["These values belong to the calculated collinear order, which may well not be the real one, and another order would have others.", "The values leave out spin–orbit coupling.", "The remaining notes are on the crystal's structure and ground state.", "A partly filled 5f shell has several states in r²SCAN, and a calculation can end in one that is up to 0.1 eV per atom above the lowest, with another gap and another ranking of the magnetic orders.", "The moments on plutonium are the spins alone, without the orbital moment, which opposes the spin and is usually as large or larger. The real moments on plutonium, and their order, may be quite different, or they may vanish. With five 5f electrons plutonium's real moment is about 1 μB at most, and with six it is zero, so a larger spin here doesn't mean a larger real moment.", "r²SCAN puts the filled 5f levels of plutonium too high and the empty ones too low, so the real gap may be much wider than r²SCAN's.", "r²SCAN+rVV10 can choose the wrong magnetic order, or give one to a crystal that really has none."], "caution": "The crystal's structure or ground state is in some doubt; see the notes after the results.", "structure": {"cell": {"a": 15.29, "b": 4.216, "c": 7.842, "beta": 110.57}, "sites": [["K", "4i", 0.1342, 0, 0.5719], ["Ag", "4i", 0.3179, 0, 0.0168], ["Pu", "2a", 0, 0, 0], ["Se", "4i", 0.1952, 0, 0.2038], ["Se", "4i", 0.4908, 0, 0.2428]], "relaxed_in": "r²SCAN+rVV10", "starting_structure": "a calculated one from the Alexandria database"}, "values": {"is_altermagnet": false, "largest_spin_moment_within_a_sphere_μB": 4.33}, "ground_state": {"method": "r²SCAN+rVV10", "program": "dft", "energy_above_hull_meV_per_atom": 0, "magnetic_order": "antiferromagnetic"}, "notes_on_the_results": {"notes": ["In the calculated order, spins are parallel out to 4.22 Å, and opposed in all of the Pu–Pu pairs at 7.84 Å and in none at 7.93 Å. The real crystal's pattern can be another.", "It isn't an altermagnet, since a translation takes one spin's atoms to the other's, which makes the two spins' bands the same at every k-point. None of the orders that were searched is one.", "The remaining notes are on the crystal's structure and ground state.", "The ground state's band edges weren't searched for again with spin–orbit coupling, so its gap with that may be too wide."]}}